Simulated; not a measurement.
{"formula": "YH2", "space_group": "Fm-3m", "property": "relaxed structure and ground state", "method": {"name": "revPBE", "program": "dft", "in_general": "The crystal is relaxed with density functional theory in a plane-wave PAW code, using revPBE, a GGA functional, with spin. DFT starts from a learned potential's guess (PET-MAD or PET-OMat) where that lies near the starting structure, and from the starting structure too where the guess goes far. A few collinear magnetic orders are tried wherever a moment survives, and the relaxation keeps the starting symmetry unless such an order lowers it. All this is at 0 K, for perfectly ordered crystals, without zero-point energy, spin–orbit coupling, a Hubbard U or long-range dispersion forces."}, "values": {"volume_Å3_per_atom": 11.96, "density_g_per_cm3": 4.21, "formation_energy_eV_per_atom": -0.631, "band_gap_eV": 0.0, "magnetic_order": "none"}, "structure": {"cell": {"a": 5.235}, "sites": [["Y", "4a", 0, 0, 0], ["H", "8c", 0.25, 0.25, 0.25]], "relaxed_in": "revPBE", "starting_structure": "a measured one from the Crystallography Open Database", "before_relaxation": {"space_group": "Fm-3m", "cell": {"a": 5.199}, "sites": [["Y", "4a", 0, 0, 0], ["H", "8c", 0.25, 0.25, 0.25]]}}, "measured": ["Measured at an unlisted temperature: a = 5.199 Å (Wyckoff, Crystal Structures, volume 1, 1963; COD 9009050). The relaxed volume is 2.1% larger."], "notes_on_the_results": {"notes": ["Relaxed YH₂: space group Fm-3m, 3 atoms in the primitive cell, 11.96 Å³ per atom, 4.21 g/cm³", "Neighbours: Y has 8 H at 2.27 Å [YH₈ cube]. H has 4 Y at 2.27 Å. The shortest Y–Y distance is 3.70 Å.", "Formation energy: −0.631 eV per atom, from hcp Y (space group P6_3/mmc) and H₂ molecules.", "Magnetism: no moments. No lower state came from starting with parallel spins.", "Band gap (revPBE): none, so it is a metal. The density of states at the Fermi level, averaged over about 0.1 eV, is 0.24 per eV per atom."]}, "run_times": {"this_calculation": ["The learned potential PET-MAD, first guess at the structure, which DFT may not use (3 atoms): 15 s on 4 vCPUs (Intel Xeon).", "revPBE single point, 4 runs (3 atoms): from 4 s (1,024 k-points, spin-polarised, light settings) to 6 s (6×6×6 k-mesh, spin-polarised) on 4 vCPUs (Intel Xeon), summing to 18 s.", "revPBE relaxation, 2 runs (3 atoms, 5 steps): 5 s (1,024 k-points) and 9 s (18×18×18 k-mesh) on 4 vCPUs (AMD EPYC).", "revPBE single point with band energies (3 atoms, 11×11×11 k-mesh, bands at 199 k-points): 5 s on 4 vCPUs (AMD EPYC).", "Together these used 3.5 vCPU-minutes."]}}